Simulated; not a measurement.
{"formula": "BiSiSe3", "space_group": "R-3", "property": "point defect", "of": {"defect": "Sb on Se's site"}, "method": {"name": "HSE06 supercell at one k-point, with the atoms held where r²SCAN+rVV10 left them after a search in PBEsol, and corrected for its size", "program": "VASP 6.6.1, with our DFT code for the band gap and the permittivities, and pydefect 0.10.1 for the correction"}, "notes": ["Charges from +1 to −1 were calculated, in a supercell of 50 atoms whose images lie 10.4 Å apart. There, at one mean-value k-point, away from Γ, VASP relaxed nine defect structures with PBEsol, and then, with r²SCAN+rVV10, the best at each charge that the defect held. A relaxation stops, often at its first step in the second functional, once it is predicted to gain under 4 meV more in the first or 8 meV in the second, and that gain is counted. One that runs out of steps may have up to 50 meV left. The size correction (after Kumagai and Oba) uses a static permittivity of 7 to 29 by axis.", "Only the nearest neighbours are listed, so longer bonds may be left out.", "The remaining notes are on the crystal's structure and ground state.", "The ground state's two gaps alone don't show whether spin–orbit coupling has inverted the bands.", "Without spin–orbit coupling, the gap in r²SCAN+rVV10 of a compound of Pb, Bi or Po can be far wider than the real one, as it is in PbTe and Bi₂Te₃.", "With spin–orbit coupling a gap in r²SCAN+rVV10 is usually too narrow, unless the bands are inverted, so it needn't be nearer the real one than the gap without."], "caution": "Some of these results are doubtful; see the notes after them.", "structure": {"cell": {"a": 6.797, "c": 20.546}, "sites": [["Bi", "6c", 0, 0, 0.1671], ["Si", "6c", 0, 0, 0.4442], ["Se", "18f", 0.0018, 0.3207, 0.5908]], "relaxed_in": "r²SCAN+rVV10", "starting_structure": "a guess, made by putting other elements into another crystal's structure, and relaxing or resizing it with learned potentials"}, "values": {"host_band_gap_eV": 1.3}, "ground_state": {"method": "r²SCAN+rVV10", "program": "our DFT code", "energy_above_hull_meV_per_atom": 0, "magnetic_order": "none"}, "notes_on_the_results": {"notes": ["VASP then ran HSE06 on two of the defect's structures and on the perfect cell, with the atoms held. Those are the states that were stable in r²SCAN or might become so, and the hybrid hasn't tested any other charge. The valence-band top is the perfect cell's highest level, moved by r²SCAN's step from its k-point to the true top, and the gap of 1.3 eV is HSE06's by our DFT code. These values leave out spin–orbit coupling, which narrows the ground state's gap by 0.52 eV.", "As the Fermi level rises through the gap, the defect's charge seems to go from +1 to −1. (+1/−1) isn't settled: at a charge of 0, the search for a trapped hole found only one that has at most a quarter of its orbital on any one atom, and whose depth this method can't give. Whatever that state's energy, the charges +1 and −1 cross 0.14 eV above the valence-band top and 1.16 eV below the conduction-band bottom, so the acceptor level is at least that deep. The charge of +1 may not be stable at all, since the state at a charge of 0 may lie lower.", "Counting from the valence-band top, the study from r²SCAN+rVV10's energies, in the same gap, has (+1/−1) unsettled at 0.05 eV.", "At a charge of −1, it has 1 Si at 2.55 Å and 2 Bi at 2.97 to 3.00 Å, where Se had 1 Si at 2.29 Å and 2 Bi at 2.97 Å, and lies 0.3 Å off the site. At a charge of +1, it has 1 Si at 2.60 Å and 1 Se at 2.72 Å, where Se had 1 Si at 2.29 Å, and lies 0.7 Å off the site."], "on_the_method": {"known_error": "Only two deep acceptors' levels were checked, which were 0.06 and 0.13 eV deeper than measured."}}, "run_times": {"this_property": ["Our DFT code, r²SCAN single point, 2 runs (10 atoms): 10 s (50 k-points) and 22 s (196 k-points) on 4 vCPUs (Intel Xeon).", "Our DFT code, r²SCAN single point with band energies, 2 runs (10 atoms, 50 k-points): 9 s (bands at 3 k-points) and 19 s (bands at 36 k-points) on 4 vCPUs.", "Our DFT code, HSE06 single point with band energies (10 atoms, 4×4×4 k-mesh, bands at 1 k-point): 2.0 min on 16 vCPUs (Intel Xeon).", "Our DFT code, r²SCAN single point with band energies (10 atoms, 81 k-points, bands at 4 k-points): 10 s on 4 vCPUs (Intel Xeon).", "Our DFT code, r²SCAN DFPT Γ-point phonons, permittivity and Born charges with their ground state (10 atoms, 98 k-points, further k-points of its own for the field's response): 97 s on 16 vCPUs (Intel Xeon).", "pydefect, finite-size charge corrections, 38 runs: 2 to 5 s each on 4 vCPUs, summing to 2.1 min.", "Its runs, timed or not, include those on the perfect crystal, and the semilocal search for the defect's structures."]}}